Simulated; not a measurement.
{"formula": "CaY2Cu2Al7", "space_group": "R-3m", "property": "relaxed structure and formation energy", "method": {"name": "r²SCAN", "program": "dft", "known_error": "On alloys and other crystals with few anions or none in our tests, it missed measured formation enthalpies by 0.05 eV per atom and volumes by 1.5% on average. Its competing phases and elements may have used any of our builds. Put on one zero, their energies agreed within 0.13 meV per atom in nine of ten, but about one magnetic run in fifty ended in another state."}, "notes": ["A learned potential took the relaxation's first steps, and DFT finished it. No distortion of lower symmetry was looked for, except any that an order of spins or orbitals brings, so the crystal may be unstable against one.", "The hull is built from a list of measured and predicted phases of these elements, in the same method. Most of those were relaxed by a learned potential and then loosely by DFT, which in a few left the potential's cell as it was.", "In our tests the cohesive energies of 22 transition metals missed by 0.4 eV per atom on average, and a compound carries its elements' errors in proportion.", "The states at the Fermi level are averaged over about 0.1 eV.", "A label such as Al1 counts that element's sites, in the structure's order.", "The formation energy is relative to fcc Ca, hcp Y (ferromagnetic in r²SCAN, unlike the real metal; the moments lower that metal by about 40 meV per Y atom), fcc Cu and fcc Al.", "Our list of phases has no other structure of this formula, so none was compared."], "structure": {"cell": {"a": 5.516, "c": 25.357}, "sites": [["Ca", "3a", 0, 0, 0], ["Y", "6c", 0, 0, 0.1424], ["Cu", "6c", 0, 0, 0.3352], ["Al", "3b", 0, 0, 0.5], ["Al", "18h", 0.1637, 0.8363, 0.2549]], "relaxed_in": "r²SCAN", "before_relaxation": {"source": "a calculated one from the Open Quantum Materials Database", "space_group": "R-3m", "cell": {"a": 5.535, "c": 25.497}, "sites": [["Ca", "3a", 0, 0, 0], ["Y", "6c", 0, 0, 0.1424], ["Cu", "6c", 0, 0, 0.3352], ["Al", "3b", 0, 0, 0.5], ["Al", "18h", 0.1635, 0.8365, 0.2544]]}}, "values": {"formation_energy_eV_per_atom": -0.481, "energy_above_hull_meV_per_atom": 0, "cohesive_energy_eV_per_atom": 4.09, "band_gap_eV": 0.0, "states_at_fermi_level_per_eV_per_atom": 0.38, "unenhanced_sommerfeld_coefficient_mJ_per_K2_per_mol_of_atoms": 0.89, "density_g_per_cm3": 3.98, "volume_Å3_per_atom": 18.56, "magnetic_order": "none", "dimensions_of_bonding": 3, "is_polar": false, "nearest_neighbours_Å": {"Cu–Al": 2.53, "Al–Al": 2.71, "Ca–Cu": 3.19, "Y–Al": 3.2}, "neighbours": {"Ca": "6 Cu at 3.19 Å, 12 Al at 3.40 Å and 2 Y at 3.61 Å", "Y": "12 Al (6 at 3.20, 3 at 3.24 and 3 at 3.25 Å), 3 Y at 3.41 Å and 1 Ca at 3.61 Å", "Cu": "6 Al (3 at 2.53 and 3 at 2.57 Å), 3 Ca at 3.19 Å and 3 Cu at 3.19 Å", "Al1": "6 Al at 2.76 Å and 6 Y at 3.24 Å [icosahedron]", "Al2": "2 Cu at 2.53 and 2.57 Å, 5 Al (2 at 2.71, 1 at 2.76 and 2 at 2.81 Å), 3 Y (2 at 3.20 and 1 at 3.25 Å) and 2 Ca at 3.40 Å [icosahedron]"}, "lowest_mixture_of_other_formulas": [{"formula": "Y3Cu2Al7", "space_group": "R-3m", "share_of_atoms": 0.5, "formation_energy_eV_per_atom": -0.539, "structure_is_from": "the Materials Project"}, {"formula": "CaAl2", "space_group": "Fd-3m", "share_of_atoms": 0.25, "formation_energy_eV_per_atom": -0.363, "structure_is_from": "the Materials Project"}, {"formula": "YCu2Al3", "space_group": "P6/mmm", "share_of_atoms": 0.25, "formation_energy_eV_per_atom": -0.483, "structure_is_by_analogy": true}], "energy_above_that_mixture_meV_per_atom": 0}, "notes_on_the_results": {"notes": ["No lower state came from starting with parallel or opposed spins."]}, "run_times": {"relaxation_and_ground_state": ["The learned potential PET-MAD, first guess at the structure, which DFT may not use (12 atoms): 13 s on 4 vCPUs (Intel Xeon).", "r²SCAN single point, 8 runs (12 atoms): from 9 s (200 k-points, light settings) to 22 s (196 k-points, spin-polarised, light settings) on 4 vCPUs (AMD EPYC), summing to 1.9 min.", "r²SCAN single point, 4 runs (24 atoms, spin-polarised, light settings): from 12 s (98 k-points) to 23 s (100 k-points) on 16 vCPUs (AMD EPYC), summing to 66 s.", "r²SCAN relaxation (12 atoms, 196 k-points, 5 steps): 9 s on 16 vCPUs (AMD EPYC).", "r²SCAN single point with band energies (12 atoms, 196 k-points, bands at 150 k-points): 12 s on 16 vCPUs (AMD EPYC).", "Together these used 32 vCPU-minutes."]}}